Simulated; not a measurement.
{"formula": "Hf3RuAl3Ge2", "space_group": "P-62m", "property": "optical response and colour of a metal", "method": {"name": "r²SCAN", "program": "dft", "known_error": "In our tests on 21 metals, its reflectance near 633 nm missed the measured one by 4 percentage points in the median, but by 19 to 28 in copper, TiN and AuAl₂, and in an earlier test by 38 in VN."}, "notes": ["The spectrum is that of independent particles, without local fields or spin–orbit coupling. The free electrons' damping isn't calculated, but taken as 0.1 eV. The transitions between bands are smeared by 0.1 eV, and their lifetimes, which would smooth peaks and dips, are left out.", "A reflectance is a flat surface's at normal incidence, and the colour is that of its mirror reflection in daylight. They and ε are means over polarisations. The film is free-standing and has that mean ε, and the sunlight is AM1.5G. The sphere is far smaller than the wavelength, and a value for a range is a mean over photon energy. The dip is the lowest clear local minimum from 390 to 750 nm, and its place is only rough.", "These are the figures of the magnetic order that is given, and can change much with that order. The plasma energy and colour can be far off if the moments are false.", "The lowest plasmon is taken as the first energy at which ε₁ rises through zero with an ε₂ under 2, or under 5 if that zero is sharp. The strongest peak of energy loss can lie far higher. Over 8 eV ε₁ often grazes zero, so the plasmon can be many eV wide, and another zero could have counted. Its energy hasn't been tested against measurement."], "caution": "The crystal's structure or ground state is in some doubt; see the notes after the results.", "values": {"unscreened_plasma_energy_of_free_electrons_eV": 3.09, "least_unscreened_plasma_energy_over_polarisations_eV": 3.0, "polarisation_of_plasmon_and_onset": "none, as they are those of the mean ε", "lowest_plasmon_eV": 18.49, "interband_onset_eV": null, "reflectance_percent": {"450 nm": 50, "550 nm": 51, "633 nm": 54, "650 nm": 54}, "permittivity_at_633_nm": {"ε1": 9.6, "ε2": 27}, "dip_in_reflectance": {"wavelength_nm": 490, "reflectance_percent": 45}, "interband_ε2": {"0.5 eV": 41, "0.75 eV": 36, "1 eV": 26, "1.25 eV": 22, "1.5 eV": 17, "2 eV": 26, "3 eV": 21, "5 eV": 12}, "colour_CIELAB": {"L*": 77, "a*": 4, "b*": 2, "C*": 4}, "sunlight_absorbed_by_an_opaque_piece_percent": 48, "daylight_through_a_10_nm_film_percent": 21, "width_of_hyperbolic_range_eV": 0.0, "absorption_of_a_small_sphere_in_water_um2_per_um3": {"400 to 700 nm": 9.9, "700 to 1350 nm": 4.6}, "mean_interband_ε2_from_800_to_2500_nm": 28}, "structure": {"cell": {"a": 6.604, "c": 4.032}, "sites": [["Hf", "3f", 0.4171, 0, 0], ["Ru", "1a", 0, 0, 0], ["Al", "3g", 0.7645, 0, 0.5], ["Ge", "2d", "1/3", "2/3", 0.5]], "relaxed_in": "r²SCAN", "starting_structure": "a calculated one from the Alexandria database"}, "ground_state": {"method": "r²SCAN", "program": "dft", "energy_above_hull_meV_per_atom": 74, "magnetic_order": "ferromagnetic", "kind_of_order_is_decided_in_this_method": false}, "notes_on_the_results": {"notes": ["The free electrons' plasma energy is 3.09 eV (3.1 across c and 3.0 along c). The mean ε₁ first rises through zero at 0.48 eV, but with an ε₂ of 50 that is too damped to count as a plasmon. The lowest zero that is sharp, or has little loss, is the plasmon at 18.49 eV.", "Up to 8 eV, the mean ε₂ of the transitions between bands has local peaks of 27 at 1.9 eV and 22 at 2.9 eV. It is already over 1 at 0.3 eV, the lowest energy that is looked at, so no onset is given. A clear window, in which it stays under 1 just above the plasmon, is looked for only where the plasmon lies under 5 eV.", "At 633 nm, depending on the polarisation, it reflects 52% across c and 58% along c, a contrast of 6 points.", "Between 0.5 and 5 eV, a small sphere of it in water absorbs with its most prominent peak at 1.44 eV, where its cross-section for each volume is 5.8 μm² per μm³ and ε is 6.1 + 17i for the polarisation that absorbs most. By 5 eV that cross-section has risen further, to 44. The sphere's plasmon needs ε₁ near −3.5 and a small ε₂.", "From 3.58 eV to 4.39 eV, ε₁ is negative for one polarisation and positive for another, and that is the widest of several such stretches. But to count as hyperbolic it has to be larger in size than ε₂ in both, and no such range is 0.05 eV wide. Within that stretch it comes nearest at 4.00 eV, where ε is −2.7 + 15i across c and 3.7 + 14i along c.", "The remaining notes are on the crystal's structure and ground state.", "The magnetic order is undecided, since the lowest states are too close to rank with confidence. DFT often gives a metal weak moments that the real one lacks, so this one's may not be real."]}, "run_times": {"this_property": ["r²SCAN single point with independent-particle optics (9 atoms, 768 k-points, 133 bands, k·p interpolation between the k-points, spin-polarised): 3.6 min on 4 vCPUs (Intel Xeon)."]}}